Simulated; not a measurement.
{"formula": "NaClO4·H2O", "space_group": "C2/c", "property": "refractive index and optical absorption", "method": {"name": "r²SCAN by independent particles, moved to HSE06's gap, without excitons, local fields, phonons or spin–orbit coupling", "program": "dft", "known_error": "In our tests on 54 crystals with direct gaps over 1.2 eV, it missed the refractive index measured below the gap by 3% on average, while Abbe numbers were about a quarter too high, and absorption near the edge was often only half the measured."}, "notes": ["The onsets share the error of HSE06's gap. In our tests on 19 crystals other than halides to which it gave over 6 eV, HSE06 missed the measured gap, mostly an edge of absorption, by 0.65 eV on average, and was usually too narrow.", "The remaining notes are on the crystal's structure and ground state.", "The gap in r²SCAN is typically 20 to 30% too narrow, by our tests."], "values": {"refractive_index_at_long_wavelengths": 1.49, "electronic_permittivity": 2.22, "refractive_index_at_589_nm": 1.5, "refractive_index_at_589_nm_by_polarisation": {"at 41° from a": 1.48, "along b": 1.51, "at 21° from c": 1.51}, "birefringence_at_long_wavelengths": 0.026, "birefringence_at_589_nm": 0.026, "abbe_number": 78, "onset_of_direct_absorption_at_1_per_μm_eV": 8.43, "onset_above_band_gap_eV": 0.85, "onset_of_direct_absorption_at_10_per_μm_eV": 9.41, "direct_absorption_at_589_nm_per_μm": 0, "efficiency_of_an_ideal_solar_cell_0.5_μm_thick_by_direct_absorption_percent": 0.0}, "structure": {"cell": {"a": 15.365, "b": 5.502, "c": 10.93, "beta": 109.79}, "sites": [["Na", "4c", 0.25, 0.25, 0], ["Na", "4e", 0, 0.5392, 0.25], ["H", "8f", 0.1072, 0.426, 0.5187], ["H", "8f", 0.1467, 0.3082, 0.422], ["Cl", "8f", 0.1274, 0.0262, 0.1962], ["O", "8f", 0.068, 0.1814, 0.6459], ["O", "8f", 0.0758, 0.2485, 0.1554], ["O", "8f", 0.1274, 0.4638, 0.4461], ["O", "8f", 0.1611, 0.0158, 0.3377], ["O", "8f", 0.2044, 0.0183, 0.1493]], "relaxed_in": "r²SCAN", "starting_structure": "a measured one from the Crystallography Open Database"}, "ground_state": {"method": "r²SCAN", "program": "dft", "energy_above_hull_meV_per_atom": 46, "magnetic_order": "none"}, "notes_on_the_results": {"notes": ["Every transition is moved up by 1.25 eV, which makes the least direct gap 7.59 eV, as in HSE06. That is also its band gap, to within 0.02 eV.", "The transition across r²SCAN's least direct gap, at Γ, is forbidden or nearly so: its Kane energy 2|p|²/m is under 0.01 eV. The first transition at that point whose mean Kane energy is 1 eV or more lies 1.92 eV higher.", "Direct absorption that is under 1 per μm, but can still matter in a thick piece, begins at the least direct gap of 7.59 eV.", "Some polarisation reaches 1 per μm at 8.39 eV, and at 8.75 eV all of them do, a spread of 0.36 eV. The first polarisation lies at 35° from a and the last at 18° from c, 87° apart.", "Up to 15 eV, the mean ε₂, smoothed by 0.1 eV, has peaks of 4.5 at 10.3 eV and 3.5 at 12.9 eV."]}, "run_times": {"this_property": ["HSE06 single point with band energies (36 atoms, 16 k-points, bands at 4 k-points): 28 s on 16 vCPUs (AMD EPYC).", "r²SCAN single point with independent-particle optics (36 atoms, 36 k-points, 201 bands, k·p interpolation between the k-points): 34 s on 16 vCPUs (AMD EPYC).", "r²SCAN single point with independent-particle optics (36 atoms, 36 k-points, 1 k-point for the optics, 69 empty bands): 16 s on 16 vCPUs (AMD EPYC).", "Together these used 21 vCPU-minutes."]}}